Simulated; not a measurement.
{"formula": "La3Si2", "space_group": "P4/mbm", "property": "surface energy and work function", "of": {"face": "(1 0 0)", "termination": "La, with Si at 0.54 Å beneath it as cut"}, "method": {"name": "r²SCAN on a slab", "program": "dft", "known_error": "In our r²SCAN tests on four faces of Fe and Ni, work functions were 0.25 to 1.0 eV too low, and Fe's mean surface energy matched measurement; other magnets' are untested."}, "notes": ["The slab was started in the crystal's magnetic order, and no other was tried at the face.", "The surface stress is rough: in our test on one face of a metal, it went from 0.8 to 1.9 N/m with the mesh and the thickness.", "The cut breaks 16.9 La–Si (3.23 to 3.30 Å) and 11.2 La–La (3.69 Å) bonds per nm², for the two new faces together.", "The slab is bare and stoichiometric. A learned potential (PET-OMat) chose its cut and starting positions, from which r²SCAN relaxed it. A reconstruction may have been missed, and no other thickness was tried."], "caution": "The crystal's structure or ground state is in some doubt; see the notes after the results.", "values": {"surface_energy_J_per_m2": 0.89, "work_function_eV": 2.63, "tensile_surface_stress_averaged_over_directions_N_per_m": 0.3, "outer_atoms_move_out_from_slab_middle_A": {"La": -0.09}}, "structure": {"cell": {"a": 7.954, "c": 4.471}, "sites": [["La", "2a", 0, 0, 0], ["La", "4h", 0.1763, 0.6763, 0.5], ["Si", "4g", 0.3915, 0.8915, 0]], "relaxed_in": "r²SCAN", "starting_structure": "a calculated one from the Materials Project", "slab": {"atoms": 20, "thickness_A": 15.9, "surface_cell": {"a": 4.47, "b": 7.95, "gamma": 90.0}}}, "ground_state": {"method": "r²SCAN", "program": "dft", "energy_above_hull_meV_per_atom": 12, "magnetic_order": "ferromagnetic", "kind_of_order_is_decided_in_this_method": false}, "notes_on_the_results": {"notes": ["The remaining notes are on the crystal's structure and ground state.", "The magnetic order is undecided, since the lowest states are too close to rank with confidence. DFT often gives a metal weak moments that the real one lacks, so this one's may not be real."]}, "run_times": {"this_property": ["The learned potential PET-OMat, first guess at the structure, which DFT may not use (10 atoms): 9 s on 4 vCPUs (AMD EPYC).", "The learned potential PET-OMat, screening and relaxations of candidate slabs, 3 runs (at most 96 atoms): from 30 s (1 face) to 3.2 min (11 faces) on 16 vCPUs, summing to 4.5 min.", "r²SCAN relaxation in a fixed cell, 5 runs (spin-polarised, cell with vacuum): from 89 s (20 atoms, 36 k-points, 5 steps) to 3.1 min (30 atoms, 25 k-points, 6 steps) on 16 vCPUs (AMD EPYC), summing to 10 min.", "r²SCAN single point, 8 runs (spin-polarised): from 36 s (10 atoms, 819 k-points) to 2.4 min (30 atoms, 49 k-points, cell with vacuum) on 16 vCPUs, summing to 11 min.", "Together these used 7.0 vCPU-hours.", "These runs were for 5 cuts of its faces together."]}}